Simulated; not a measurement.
{"material": "amorphous Ca₂Sc₂O₅ on 4H-SiC", "family": "amorphous insulators on GaN and silicon carbide", "design": {"channel": "4H-SiC", "host": "Ca", "guest": "Sc", "share": 0.5, "nitrogen": 0}, "what": "one periodic stack of amorphous Ca₂Sc₂O₅ and 4H-SiC(0001), with two interfaces", "formula": "Ca22Sc22C120H24O67Si120", "method": "Quenched from the melt with the learned potential PET-MAD, and partly relaxed in r²SCAN with the channel's inner planes held. The barriers use this stack's line-up, HSE06 edges for the channel, and dielectric-dependent PBE0 edges for the vibrating glass. The channel is two mirrored halves, whose backs are capped with hydrogen and face each other across a gap.", "check_against_measurements": {"summary": "Barriers for holes were compared with 18 photoemission values from three groups, mostly of simple oxides on GaN. A change of insulator within one group's values was 0.63 eV off, against 1.03 eV for predicting no change, but among the metal oxides alone it was hardly better than predicting no change. Barriers for electrons failed the same check (1.6 eV off, no better than no change), and oxynitrides, the interface's own dipole and the other properties are unchecked.", "properties": {"barrier for holes": {"bar": "missed, with an error in a change of 0.63 eV, where 0.5 was allowed and predicting no change gives 1.03", "least_change_taken_as_resolved": "0.65 eV"}}, "failed": {"barrier for electrons": "an error in a change of 1.63 eV, against a bar of 0.50 and 1.60 for predicting no change"}}, "known_limit": "Against 12 measured cases on GaN and SiC, ten of this method's conduction edges were within about 0.8 eV, as often high as low. MgO's was about 3 eV too low, and that of an oxide of Al and Ti 1.5 eV too high. So a change in the barrier for electrons between insulators was no better than predicting none.", "caveats": ["By our own rule, a cell is partly crystallised if its cations' strongest Bragg peak is over half a perfect crystal's. Glassy ones have 0.15 to 0.4 of it, and some lie between.", "The hybrid's gaps of these glasses can miss those of real films by about 2 eV either way. Silica's is 9.9 eV against a measured 8.9 (Afanas'ev and Stesmans, 2000), and MgO's barriers on GaN are 2.3 eV for holes and 0.1 for electrons, against a measured 1.2 and 2.8 (Supardan and colleagues, 2019)."], "quench_ps": 13.8, "partly_crystallised": false, "strongest_bragg_peak_of_the_cations": 0.296, "barriers_ev": {"electrons": -0.088, "holes": 2.601}, "r2scan_gap_at_one_k_point_ev": 1.716, "largest_force_left_ev_angstrom": 0.043, "structure_from_learned_potential": {"lattice_angstrom": [[9.228, 5.328, 0.0], [-9.228, 5.328, 0.0], [0.0, 0.0, 46.602]], "sites_fractional": [["Si", 0.9975, 0.4992, 0.5877], ["Si", 0.1643, 0.83, 0.5886], ["Si", 1.0, 0.9971, 0.5893], ["Si", 0.1656, 0.3341, 0.5887], ["Si", 0.3351, 0.6685, 0.5888], ["Si", 0.331, 0.1657, 0.589], ["Si", 0.5001, 0.5023, 0.588], ["Si", 0.6649, 0.8359, 0.5894], ["Si", 0.4974, 0.0005, 0.5886], ["Si", 0.6652, 0.3361, 0.5888], ["Si", 0.8319, 0.6678, 0.5858], ["Si", 0.8297, 0.1681, 0.5887], ["C", 0.1667, 0.6652, 0.575], ["C", 0.3308, 0.9994, 0.575], ["C", 0.1652, 0.1667, 0.5753], ["C", 0.3328, 0.5004, 0.5751], ["C", 0.4995, 0.835, 0.5748], ["C", 0.4983, 0.3342, 0.5753], ["C", 0.6641, 0.669, 0.5744], ["C", 0.833, 0.0012, 0.576], ["C", 0.6645, 0.1686, 0.5752], ["C", 0.8314, 0.4995, 0.574], ["C", 0.0003, 0.8334, 0.5741], ["C", 0.9983, 0.3322, 0.5748], ["Si", 0.1669, 0.6666, 0.5343], ["Si", 0.3327, 0.9998, 0.5344], ["Si", 0.1662, 0.1665, 0.5345], ["Si", 0.3332, 0.5, 0.5343], ["Si", 0.4999, 0.8336, 0.5343], ["Si", 0.4997, 0.3334, 0.5344], ["Si", 0.6657, 0.6673, 0.5339], ["Si", 0.8332, 0.0002, 0.5347], ["Si", 0.6663, 0.1671, 0.5344], ["Si", 0.8329, 0.4995, 0.5338], ["Si", 0.0006, 0.8339, 0.5339], ["Si", 0.9997, 0.3328, 0.5342], ["C", 0.1667, 0.5, 0.5206], ["C", 0.3333, 0.8333, 0.5206], ["C", 0.1667, 1.0, 0.5206], ["C", 0.3333, 0.3333, 0.5206], ["C", 0.5, 0.6667, 0.5206], ["C", 0.5, 0.1667, 0.5206], ["C", 0.6667, 0.5, 0.5206], ["C", 0.8333, 0.8333, 0.5206], ["C", 0.6667, 1.0, 0.5206], ["C", 0.8333, 0.3333, 0.5206], ["C", 0.0, 0.6667, 0.5206], ["C", 0.0, 0.1667, 0.5206], ["Si", 0.1667, 0.5, 0.48], ["Si", 0.3333, 0.8333, 0.48], ["Si", 0.1667, 1.0, 0.48], ["Si", 0.3333, 0.3333, 0.48], ["Si", 0.5, 0.6667, 0.48], ["Si", 0.5, 0.1667, 0.48], ["Si", 0.6667, 0.5, 0.48], ["Si", 0.8333, 0.8333, 0.48], ["Si", 0.6667, 1.0, 0.48], ["Si", 0.8333, 0.3333, 0.48], ["Si", 0.0, 0.6667, 0.48], ["Si", 0.0, 0.1667, 0.48], ["C", 0.1667, 0.6667, 0.4665], ["C", 0.3333, 0.0, 0.4665], ["C", 0.1667, 0.1667, 0.4665], ["C", 0.3333, 0.5, 0.4665], ["C", 0.5, 0.8333, 0.4665], ["C", 0.5, 0.3333, 0.4665], ["C", 0.6667, 0.6667, 0.4665], ["C", 0.8333, 0.0, 0.4665], ["C", 0.6667, 0.1667, 0.4665], ["C", 0.8333, 0.5, 0.4665], ["C", 0.0, 0.8333, 0.4665], ["C", 0.0, 0.3333, 0.4665], ["Si", 0.1667, 0.6667, 0.4259], ["Si", 0.3333, 0.0, 0.4259], ["Si", 0.1667, 0.1667, 0.4259], ["Si", 0.3333, 0.5, 0.4259], ["Si", 0.5, 0.8333, 0.4259], ["Si", 0.5, 0.3333, 0.4259], ["Si", 0.6667, 0.6667, 0.4259], ["Si", 0.8333, 0.0, 0.4259], ["Si", 0.6667, 0.1667, 0.4259], ["Si", 0.8333, 0.5, 0.4259], ["Si", 0.0, 0.8333, 0.4259], ["Si", 0.0, 0.3333, 0.4259], ["C", 1.0, 0.5, 0.4126], ["C", 0.1667, 0.8333, 0.4126], ["C", 0.0, 0.0, 0.4126], ["C", 0.1667, 0.3333, 0.4126], ["C", 0.3333, 0.6667, 0.4126], ["C", 0.3333, 0.1667, 0.4126], ["C", 0.5, 0.5, 0.4126], ["C", 0.6667, 0.8333, 0.4126], ["C", 0.5, 1.0, 0.4126], ["C", 0.6667, 0.3333, 0.4126], ["C", 0.8333, 0.6667, 0.4126], ["C", 0.8333, 0.1667, 0.4126], ["Si", 1.0, 0.5, 0.3719], ["Si", 0.1667, 0.8333, 0.3719], ["Si", 0.0, 0.0, 0.3719], ["Si", 0.1667, 0.3333, 0.3719], ["Si", 0.3333, 0.6667, 0.3719], ["Si", 0.3333, 0.1667, 0.3719], ["Si", 0.5, 0.5, 0.3719], ["Si", 0.6667, 0.8333, 0.3719], ["Si", 0.5, 1.0, 0.3719], ["Si", 0.6667, 0.3333, 0.3719], ["Si", 0.8333, 0.6667, 0.3719], ["Si", 0.8333, 0.1667, 0.3719], ["C", 0.1667, 0.6667, 0.3584], ["C", 0.3333, 0.0, 0.3584], ["C", 0.1667, 0.1667, 0.3584], ["C", 0.3333, 0.5, 0.3584], ["C", 0.5, 0.8333, 0.3584], ["C", 0.5, 0.3333, 0.3584], ["C", 0.6667, 0.6667, 0.3584], ["C", 0.8333, 0.0, 0.3584], ["C", 0.6667, 0.1667, 0.3584], ["C", 0.8333, 0.5, 0.3584], ["C", 0.0, 0.8333, 0.3584], ["C", 0.0, 0.3333, 0.3584], ["H", 0.1667, 0.6667, 0.3354], ["H", 0.3333, 0.0, 0.3354], ["H", 0.1667, 0.1667, 0.3354], ["H", 0.3333, 0.5, 0.3354], ["H", 0.5, 0.8333, 0.3354], ["H", 0.5, 0.3333, 0.3354], ["H", 0.6667, 0.6667, 0.3354], ["H", 0.8333, 0.0, 0.3354], ["H", 0.6667, 0.1667, 0.3354], ["H", 0.8333, 0.5, 0.3354], ["H", 0.0, 0.8333, 0.3354], ["H", 0.0, 0.3333, 0.3354], ["Si", 0.0014, 0.5022, 0.9986], ["Si", 0.169, 0.8352, 0.999], ["Si", 0.0043, 0.0007, 0.9999], ["Si", 0.1713, 0.3342, 0.9995], ["Si", 0.3369, 0.6725, 0.9992], ["Si", 0.3385, 0.1722, 0.9993], ["Si", 0.5026, 0.5046, 0.9997], ["Si", 0.666, 0.8333, 0.0005], ["Si", 0.5046, 0.0024, 0.0007], ["Si", 0.6666, 0.3347, 0.9993], ["Si", 0.8318, 0.6679, 0.0003], ["Si", 0.8344, 0.1682, 0.0007], ["C", 0.1673, 0.6683, 0.0125], ["C", 0.3349, 0.0019, 0.0124], ["C", 0.1698, 0.1679, 0.0134], ["C", 0.3343, 0.5033, 0.0128], ["C", 0.5012, 0.8355, 0.0143], ["C", 0.5024, 0.3367, 0.0135], ["C", 0.6681, 0.6686, 0.0142], ["C", 0.8364, 0.0017, 0.0131], ["C", 0.6691, 0.1696, 0.0138], ["C", 0.8347, 0.5008, 0.0127], ["C", 0.0024, 0.8338, 0.0131], ["C", 0.003, 0.3361, 0.0124], ["Si", 0.1666, 0.6669, 0.0536], ["Si", 0.3332, 0.0001, 0.0536], ["Si", 0.1674, 0.167, 0.0539], ["Si", 0.3335, 0.5007, 0.0536], ["Si", 0.5, 0.8334, 0.0542], ["Si", 0.5004, 0.3339, 0.0538], ["Si", 0.6667, 0.6668, 0.0542], ["Si", 0.8339, 0.0002, 0.0539], ["Si", 0.667, 0.1672, 0.0541], ["Si", 0.8335, 0.4999, 0.0536], ["Si", 0.0006, 0.8334, 0.0539], ["Si", 0.0007, 0.3342, 0.0536], ["C", 0.1667, 0.5, 0.0674], ["C", 0.3333, 0.8333, 0.0674], ["C", 0.1667, 1.0, 0.0674], ["C", 0.3333, 0.3333, 0.0674], ["C", 0.5, 0.6667, 0.0674], ["C", 0.5, 0.1667, 0.0674], ["C", 0.6667, 0.5, 0.0674], ["C", 0.8333, 0.8333, 0.0674], ["C", 0.6667, 1.0, 0.0674], ["C", 0.8333, 0.3333, 0.0674], ["C", 0.0, 0.6667, 0.0674], ["C", 0.0, 0.1667, 0.0674], ["Si", 0.1667, 0.5, 0.1081], ["Si", 0.3333, 0.8333, 0.1081], ["Si", 0.1667, 1.0, 0.1081], ["Si", 0.3333, 0.3333, 0.1081], ["Si", 0.5, 0.6667, 0.1081], ["Si", 0.5, 0.1667, 0.1081], ["Si", 0.6667, 0.5, 0.1081], ["Si", 0.8333, 0.8333, 0.1081], ["Si", 0.6667, 1.0, 0.1081], ["Si", 0.8333, 0.3333, 0.1081], ["Si", 0.0, 0.6667, 0.1081], ["Si", 0.0, 0.1667, 0.1081], ["C", 0.1667, 0.6667, 0.1216], ["C", 0.3333, 0.0, 0.1216], ["C", 0.1667, 0.1667, 0.1216], ["C", 0.3333, 0.5, 0.1216], ["C", 0.5, 0.8333, 0.1216], ["C", 0.5, 0.3333, 0.1216], ["C", 0.6667, 0.6667, 0.1216], ["C", 0.8333, 0.0, 0.1216], ["C", 0.6667, 0.1667, 0.1216], ["C", 0.8333, 0.5, 0.1216], ["C", 0.0, 0.8333, 0.1216], ["C", 0.0, 0.3333, 0.1216], ["Si", 0.1667, 0.6667, 0.1621], ["Si", 0.3333, 0.0, 0.1621], ["Si", 0.1667, 0.1667, 0.1621], ["Si", 0.3333, 0.5, 0.1621], ["Si", 0.5, 0.8333, 0.1621], ["Si", 0.5, 0.3333, 0.1621], ["Si", 0.6667, 0.6667, 0.1621], ["Si", 0.8333, 0.0, 0.1621], ["Si", 0.6667, 0.1667, 0.1621], ["Si", 0.8333, 0.5, 0.1621], ["Si", 0.0, 0.8333, 0.1621], ["Si", 0.0, 0.3333, 0.1621], ["C", 1.0, 0.5, 0.1755], ["C", 0.1667, 0.8333, 0.1755], ["C", 0.0, 0.0, 0.1755], ["C", 0.1667, 0.3333, 0.1755], ["C", 0.3333, 0.6667, 0.1755], ["C", 0.3333, 0.1667, 0.1755], ["C", 0.5, 0.5, 0.1755], ["C", 0.6667, 0.8333, 0.1755], ["C", 0.5, 1.0, 0.1755], ["C", 0.6667, 0.3333, 0.1755], ["C", 0.8333, 0.6667, 0.1755], ["C", 0.8333, 0.1667, 0.1755], ["Si", 1.0, 0.5, 0.2161], ["Si", 0.1667, 0.8333, 0.2161], ["Si", 0.0, 0.0, 0.2161], ["Si", 0.1667, 0.3333, 0.2161], ["Si", 0.3333, 0.6667, 0.2161], ["Si", 0.3333, 0.1667, 0.2161], ["Si", 0.5, 0.5, 0.2161], ["Si", 0.6667, 0.8333, 0.2161], ["Si", 0.5, 1.0, 0.2161], ["Si", 0.6667, 0.3333, 0.2161], ["Si", 0.8333, 0.6667, 0.2161], ["Si", 0.8333, 0.1667, 0.2161], ["C", 0.1667, 0.6667, 0.2296], ["C", 0.3333, 0.0, 0.2296], ["C", 0.1667, 0.1667, 0.2296], ["C", 0.3333, 0.5, 0.2296], ["C", 0.5, 0.8333, 0.2296], ["C", 0.5, 0.3333, 0.2296], ["C", 0.6667, 0.6667, 0.2296], ["C", 0.8333, 0.0, 0.2296], ["C", 0.6667, 0.1667, 0.2296], ["C", 0.8333, 0.5, 0.2296], ["C", 0.0, 0.8333, 0.2296], ["C", 0.0, 0.3333, 0.2296], ["H", 0.1667, 0.6667, 0.2526], ["H", 0.3333, 0.0, 0.2526], ["H", 0.1667, 0.1667, 0.2526], ["H", 0.3333, 0.5, 0.2526], ["H", 0.5, 0.8333, 0.2526], ["H", 0.5, 0.3333, 0.2526], ["H", 0.6667, 0.6667, 0.2526], ["H", 0.8333, 0.0, 0.2526], ["H", 0.6667, 0.1667, 0.2526], ["H", 0.8333, 0.5, 0.2526], ["H", 0.0, 0.8333, 0.2526], ["H", 0.0, 0.3333, 0.2526], ["O", 0.4929, 0.2926, 0.8475], ["O", 0.2641, 0.1021, 0.9028], ["Sc", 0.283, 0.5361, 0.8826], ["O", 0.3318, 0.1676, 0.6242], ["Ca", 0.7775, 0.8953, 0.8193], ["O", 0.0021, 0.5044, 0.9622], ["Ca", 0.9858, 0.8035, 0.6525], ["Sc", 0.4133, 0.6312, 0.7966], ["Sc", 0.8724, 0.6297, 0.822], ["O", 0.8547, 0.5362, 0.6707], ["Sc", 0.8625, 0.2051, 0.7076], ["Ca", 0.6428, 0.0043, 0.6545], ["O", 0.7258, 0.1517, 0.8601], ["O", 0.8208, 0.1731, 0.6244], ["O", 0.3809, 0.1331, 0.7215], ["Sc", 0.5029, 0.4799, 0.8441], ["Ca", 0.3057, 0.8799, 0.8083], ["O", 0.0628, 0.417, 0.8751], ["O", 0.5068, 0.0949, 0.7856], ["Sc", 0.5913, 0.2184, 0.72], ["O", 0.505, 0.5138, 0.9653], ["Ca", 0.1336, 0.901, 0.8697], ["O", 0.0831, 0.0841, 0.7622], ["O", 0.0744, 0.7427, 0.8323], ["O", 0.5073, 0.509, 0.6244], ["O", 0.3434, 0.7211, 0.905], ["Ca", 0.825, 0.9805, 0.9384], ["O", 0.9804, 0.3333, 0.675], ["O", 0.656, 0.8371, 0.6247], ["O", 0.3573, 0.5735, 0.842], ["Ca", 0.5298, 0.9098, 0.8753], ["Sc", 0.3563, 0.8583, 0.9387], ["O", 0.8109, 0.0943, 0.7936], ["O", 0.6594, 0.8299, 0.9661], ["Sc", 0.8104, 0.346, 0.8778], ["O", 0.5124, 0.6686, 0.7456], ["O", 0.2514, 0.6673, 0.7901], ["O", 0.8907, 0.7888, 0.7309], ["O", 0.1676, 0.3381, 0.6243], ["Ca", 0.0778, 0.0181, 0.7149], ["O", 0.9883, 0.4886, 0.6225], ["O", 0.6588, 0.3276, 0.9642], ["O", 0.4995, 0.4958, 0.8008], ["O", 0.8393, 0.2549, 0.9136], ["O", 0.2002, 0.6371, 0.7246], ["Ca", 0.9875, 0.1537, 0.6489], ["Ca", 0.7118, 0.825, 0.7107], ["O", 0.8951, 0.044, 0.6935], ["Ca", 0.1621, 0.5341, 0.6536], ["O", 0.2107, 0.9127, 0.7655], ["Ca", 0.3364, 0.3356, 0.6508], ["Sc", 0.805, 0.7716, 0.8822], ["Sc", 0.0964, 0.5358, 0.7623], ["O", 0.6875, 0.8428, 0.9009], ["O", 0.1598, 0.822, 0.6235], ["Sc", 0.0051, 0.3238, 0.9406], ["Sc", 0.4447, 0.1511, 0.8811], ["O", 0.0318, 0.173, 0.918], ["Ca", 0.3233, 0.9926, 0.6502], ["Ca", 0.2874, 0.8839, 0.7223], ["O", 0.668, 0.074, 0.7332], ["Sc", 0.8319, 0.3534, 0.6509], ["O", 0.345, 0.6944, 0.9643], ["Ca", 0.507, 0.3726, 0.933], ["Ca", 0.6386, 0.2275, 0.8228], ["O", 0.3425, 0.1823, 0.9642], ["Ca", 0.9463, 0.1594, 0.8746], ["Sc", 0.6218, 0.0057, 0.774], ["O", 0.6655, 0.6656, 0.6743], ["O", 0.8421, 0.4392, 0.8365], ["Sc", 0.1732, 0.1361, 0.9381], ["O", 0.4971, 0.8057, 0.686], ["O", 0.3746, 0.9806, 0.8543], ["O", 0.9767, 0.3267, 0.7406], ["O", 0.0022, 0.9887, 0.6242], ["O", 0.6725, 0.4129, 0.7345], ["O", 0.8299, 0.7543, 0.7945], ["Ca", 0.0954, 0.5194, 0.8296], ["O", 0.8321, 0.1723, 0.9649], ["O", 0.4959, 0.0019, 0.6235], ["Sc", 0.3772, 0.632, 0.7126], ["O", 0.6902, 0.2078, 0.6828], ["O", 0.4231, 0.4827, 0.8974], ["O", 0.0125, 0.9971, 0.9646], ["O", 0.3412, 0.5109, 0.6777], ["Sc", 0.5071, 0.6785, 0.6515], ["Sc", 0.9975, 0.2099, 0.7726], ["O", 0.7143, 0.6372, 0.8492], ["O", 0.1668, 0.3214, 0.9642], ["O", 0.6327, 0.3116, 0.9023], ["O", 0.8336, 0.6696, 0.9652], ["O", 0.11, 0.3906, 0.7923], ["O", 0.6703, 0.3513, 0.6245], ["O", 0.8248, 0.668, 0.6205], ["O", 0.5507, 0.8387, 0.8038], ["O", 0.9327, 0.9445, 0.8593], ["O", 0.9579, 0.6099, 0.7698], ["Ca", 0.8904, 0.5783, 0.7177], ["O", 0.1694, 0.8285, 0.9623], ["Sc", 0.998, 0.8263, 0.7678], ["Sc", 0.654, 0.1808, 0.9362], ["Ca", 0.5058, 0.6711, 0.9337], ["O", 0.346, 0.6661, 0.6239], ["O", 0.9562, 0.7395, 0.9034], ["Sc", 0.9817, 0.6761, 0.9419], ["Sc", 0.6946, 0.5344, 0.6482], ["Ca", 0.3309, 0.153, 0.7679], ["Ca", 0.6542, 0.577, 0.7627], ["O", 0.512, 0.0074, 0.9656], ["O", 0.1562, 0.9022, 0.6868], ["O", 0.493, 0.0235, 0.9116]]}, "structure_after_r2scan": {"lattice_angstrom": [[9.228, 5.328, 0.0], [-9.228, 5.328, 0.0], [0.0, 0.0, 46.602]], "sites_fractional": [["Si", 0.9987, 0.4978, 0.5879], ["Si", 0.1653, 0.8287, 0.5887], ["Si", 0.0006, 0.9954, 0.5887], ["Si", 0.1661, 0.3325, 0.5883], ["Si", 0.3365, 0.6668, 0.5889], ["Si", 0.3315, 0.1629, 0.5888], ["Si", 0.5008, 0.5, 0.5874], ["Si", 0.6663, 0.8341, 0.589], ["Si", 0.4977, 0.9986, 0.5887], ["Si", 0.6661, 0.3333, 0.5885], ["Si", 0.8326, 0.6661, 0.5855], ["Si", 0.8304, 0.1662, 0.5884], ["C", 0.1677, 0.6639, 0.5753], ["C", 0.3314, 0.9975, 0.575], ["C", 0.1661, 0.1653, 0.5752], ["C", 0.3337, 0.499, 0.575], ["C", 0.5004, 0.8337, 0.5749], ["C", 0.4991, 0.3319, 0.5753], ["C", 0.665, 0.6674, 0.5743], ["C", 0.8337, 0.9998, 0.5757], ["C", 0.6648, 0.1663, 0.5751], ["C", 0.8324, 0.4981, 0.5741], ["C", 0.0008, 0.8315, 0.574], ["C", 0.9987, 0.331, 0.5748], ["Si", 0.1671, 0.6663, 0.5345], ["Si", 0.3328, 0.9994, 0.5344], ["Si", 0.1665, 0.1662, 0.5345], ["Si", 0.3333, 0.4998, 0.5342], ["Si", 0.5, 0.8334, 0.5344], ["Si", 0.4997, 0.3329, 0.5343], ["Si", 0.6658, 0.667, 0.5339], ["Si", 0.8333, 1.0, 0.5346], ["Si", 0.6662, 0.1667, 0.5344], ["Si", 0.8332, 0.4992, 0.5339], ["Si", 0.0007, 0.8334, 0.5339], ["Si", 0.9997, 0.3326, 0.5342], ["C", 0.1667, 0.5, 0.5206], ["C", 0.3333, 0.8333, 0.5206], ["C", 0.1667, 1.0, 0.5206], ["C", 0.3333, 0.3333, 0.5206], ["C", 0.5, 0.6667, 0.5206], ["C", 0.5, 0.1667, 0.5206], ["C", 0.6667, 0.5, 0.5206], ["C", 0.8333, 0.8333, 0.5206], ["C", 0.6667, 1.0, 0.5206], ["C", 0.8333, 0.3333, 0.5206], ["C", 0.0, 0.6667, 0.5206], ["C", 0.0, 0.1667, 0.5206], ["Si", 0.1667, 0.5, 0.48], ["Si", 0.3333, 0.8333, 0.48], ["Si", 0.1667, 1.0, 0.48], ["Si", 0.3333, 0.3333, 0.48], ["Si", 0.5, 0.6667, 0.48], ["Si", 0.5, 0.1667, 0.48], ["Si", 0.6667, 0.5, 0.48], ["Si", 0.8333, 0.8333, 0.48], ["Si", 0.6667, 1.0, 0.48], ["Si", 0.8333, 0.3333, 0.48], ["Si", 0.0, 0.6667, 0.48], ["Si", 0.0, 0.1667, 0.48], ["C", 0.1667, 0.6667, 0.4665], ["C", 0.3333, 0.0, 0.4665], ["C", 0.1667, 0.1667, 0.4665], ["C", 0.3333, 0.5, 0.4665], ["C", 0.5, 0.8333, 0.4665], ["C", 0.5, 0.3333, 0.4665], ["C", 0.6667, 0.6667, 0.4665], ["C", 0.8333, 0.0, 0.4665], ["C", 0.6667, 0.1667, 0.4665], ["C", 0.8333, 0.5, 0.4665], ["C", 0.0, 0.8333, 0.4665], ["C", 0.0, 0.3333, 0.4665], ["Si", 0.1667, 0.6667, 0.4259], ["Si", 0.3333, 0.0, 0.4259], ["Si", 0.1667, 0.1667, 0.4259], ["Si", 0.3333, 0.5, 0.4259], ["Si", 0.5, 0.8333, 0.4259], ["Si", 0.5, 0.3333, 0.4259], ["Si", 0.6667, 0.6667, 0.4259], ["Si", 0.8333, 0.0, 0.4259], ["Si", 0.6667, 0.1667, 0.4259], ["Si", 0.8333, 0.5, 0.4259], ["Si", 0.0, 0.8333, 0.4259], ["Si", 0.0, 0.3333, 0.4259], ["C", 1.0, 0.5, 0.4126], ["C", 0.1667, 0.8333, 0.4126], ["C", 0.0, 0.0, 0.4126], ["C", 0.1667, 0.3333, 0.4126], ["C", 0.3333, 0.6667, 0.4126], ["C", 0.3333, 0.1667, 0.4126], ["C", 0.5, 0.5, 0.4126], ["C", 0.6667, 0.8333, 0.4126], ["C", 0.5, 1.0, 0.4126], ["C", 0.6667, 0.3333, 0.4126], ["C", 0.8333, 0.6667, 0.4126], ["C", 0.8333, 0.1667, 0.4126], ["Si", 1.0, 0.5, 0.3719], ["Si", 0.1667, 0.8333, 0.3719], ["Si", 0.0, 0.0, 0.3719], ["Si", 0.1667, 0.3333, 0.3719], ["Si", 0.3333, 0.6667, 0.3719], ["Si", 0.3333, 0.1667, 0.3719], ["Si", 0.5, 0.5, 0.3719], ["Si", 0.6667, 0.8333, 0.3719], ["Si", 0.5, 1.0, 0.3719], ["Si", 0.6667, 0.3333, 0.3719], ["Si", 0.8333, 0.6667, 0.3719], ["Si", 0.8333, 0.1667, 0.3719], ["C", 0.1667, 0.6667, 0.3584], ["C", 0.3333, 0.0, 0.3584], ["C", 0.1667, 0.1667, 0.3584], ["C", 0.3333, 0.5, 0.3584], ["C", 0.5, 0.8333, 0.3584], ["C", 0.5, 0.3333, 0.3584], ["C", 0.6667, 0.6667, 0.3584], ["C", 0.8333, 0.0, 0.3584], ["C", 0.6667, 0.1667, 0.3584], ["C", 0.8333, 0.5, 0.3584], ["C", 0.0, 0.8333, 0.3584], ["C", 0.0, 0.3333, 0.3584], ["H", 0.1667, 0.6667, 0.3354], ["H", 0.3333, 0.0, 0.3354], ["H", 0.1667, 0.1667, 0.3354], ["H", 0.3333, 0.5, 0.3354], ["H", 0.5, 0.8333, 0.3354], ["H", 0.5, 0.3333, 0.3354], ["H", 0.6667, 0.6667, 0.3354], ["H", 0.8333, 0.0, 0.3354], ["H", 0.6667, 0.1667, 0.3354], ["H", 0.8333, 0.5, 0.3354], ["H", 0.0, 0.8333, 0.3354], ["H", 0.0, 0.3333, 0.3354], ["Si", 0.9997, 0.5004, 0.9987], ["Si", 0.1668, 0.834, 0.9994], ["Si", 0.0015, 0.9991, 1.0], ["Si", 0.1685, 0.3328, 0.9993], ["Si", 0.335, 0.6713, 0.9994], ["Si", 0.3366, 0.1711, 0.9994], ["Si", 0.5006, 0.5037, 0.9997], ["Si", 0.6639, 0.8318, 0.0004], ["Si", 0.5023, 0.0008, 0.0011], ["Si", 0.665, 0.3336, 0.9995], ["Si", 0.8299, 0.6664, 0.0003], ["Si", 0.8324, 0.1675, 0.0011], ["C", 0.1656, 0.667, 0.0125], ["C", 0.3333, 0.0011, 0.0125], ["C", 0.1678, 0.1668, 0.0132], ["C", 0.3323, 0.502, 0.0126], ["C", 0.4998, 0.8343, 0.0143], ["C", 0.5009, 0.3361, 0.0133], ["C", 0.6665, 0.6674, 0.014], ["C", 0.8342, 0.0004, 0.013], ["C", 0.667, 0.1684, 0.0139], ["C", 0.8334, 0.4999, 0.0126], ["C", 0.0002, 0.8326, 0.0131], ["C", 0.0014, 0.3351, 0.0126], ["Si", 0.1662, 0.6665, 0.0536], ["Si", 0.3328, 0.9999, 0.0537], ["Si", 0.167, 0.1668, 0.0538], ["Si", 0.333, 0.5004, 0.0535], ["Si", 0.4998, 0.8331, 0.0543], ["Si", 0.5001, 0.3339, 0.0538], ["Si", 0.6665, 0.6665, 0.0541], ["Si", 0.8335, 0.9999, 0.0539], ["Si", 0.6666, 0.1669, 0.0542], ["Si", 0.8333, 0.4997, 0.0536], ["Si", 0.0002, 0.8331, 0.0539], ["Si", 0.0005, 0.3341, 0.0537], ["C", 0.1667, 0.5, 0.0674], ["C", 0.3333, 0.8333, 0.0674], ["C", 0.1667, 1.0, 0.0674], ["C", 0.3333, 0.3333, 0.0674], ["C", 0.5, 0.6667, 0.0674], ["C", 0.5, 0.1667, 0.0674], ["C", 0.6667, 0.5, 0.0674], ["C", 0.8333, 0.8333, 0.0674], ["C", 0.6667, 1.0, 0.0674], ["C", 0.8333, 0.3333, 0.0674], ["C", 0.0, 0.6667, 0.0674], ["C", 0.0, 0.1667, 0.0674], ["Si", 0.1667, 0.5, 0.1081], ["Si", 0.3333, 0.8333, 0.1081], ["Si", 0.1667, 1.0, 0.1081], ["Si", 0.3333, 0.3333, 0.1081], ["Si", 0.5, 0.6667, 0.1081], ["Si", 0.5, 0.1667, 0.1081], ["Si", 0.6667, 0.5, 0.1081], ["Si", 0.8333, 0.8333, 0.1081], ["Si", 0.6667, 1.0, 0.1081], ["Si", 0.8333, 0.3333, 0.1081], ["Si", 0.0, 0.6667, 0.1081], ["Si", 0.0, 0.1667, 0.1081], ["C", 0.1667, 0.6667, 0.1216], ["C", 0.3333, 0.0, 0.1216], ["C", 0.1667, 0.1667, 0.1216], ["C", 0.3333, 0.5, 0.1216], ["C", 0.5, 0.8333, 0.1216], ["C", 0.5, 0.3333, 0.1216], ["C", 0.6667, 0.6667, 0.1216], ["C", 0.8333, 0.0, 0.1216], ["C", 0.6667, 0.1667, 0.1216], ["C", 0.8333, 0.5, 0.1216], ["C", 0.0, 0.8333, 0.1216], ["C", 0.0, 0.3333, 0.1216], ["Si", 0.1667, 0.6667, 0.1621], ["Si", 0.3333, 0.0, 0.1621], ["Si", 0.1667, 0.1667, 0.1621], ["Si", 0.3333, 0.5, 0.1621], ["Si", 0.5, 0.8333, 0.1621], ["Si", 0.5, 0.3333, 0.1621], ["Si", 0.6667, 0.6667, 0.1621], ["Si", 0.8333, 0.0, 0.1621], ["Si", 0.6667, 0.1667, 0.1621], ["Si", 0.8333, 0.5, 0.1621], ["Si", 0.0, 0.8333, 0.1621], ["Si", 0.0, 0.3333, 0.1621], ["C", 1.0, 0.5, 0.1755], ["C", 0.1667, 0.8333, 0.1755], ["C", 0.0, 0.0, 0.1755], ["C", 0.1667, 0.3333, 0.1755], ["C", 0.3333, 0.6667, 0.1755], ["C", 0.3333, 0.1667, 0.1755], ["C", 0.5, 0.5, 0.1755], ["C", 0.6667, 0.8333, 0.1755], ["C", 0.5, 1.0, 0.1755], ["C", 0.6667, 0.3333, 0.1755], ["C", 0.8333, 0.6667, 0.1755], ["C", 0.8333, 0.1667, 0.1755], ["Si", 1.0, 0.5, 0.2161], ["Si", 0.1667, 0.8333, 0.2161], ["Si", 0.0, 0.0, 0.2161], ["Si", 0.1667, 0.3333, 0.2161], ["Si", 0.3333, 0.6667, 0.2161], ["Si", 0.3333, 0.1667, 0.2161], ["Si", 0.5, 0.5, 0.2161], ["Si", 0.6667, 0.8333, 0.2161], ["Si", 0.5, 1.0, 0.2161], ["Si", 0.6667, 0.3333, 0.2161], ["Si", 0.8333, 0.6667, 0.2161], ["Si", 0.8333, 0.1667, 0.2161], ["C", 0.1667, 0.6667, 0.2296], ["C", 0.3333, 0.0, 0.2296], ["C", 0.1667, 0.1667, 0.2296], ["C", 0.3333, 0.5, 0.2296], ["C", 0.5, 0.8333, 0.2296], ["C", 0.5, 0.3333, 0.2296], ["C", 0.6667, 0.6667, 0.2296], ["C", 0.8333, 0.0, 0.2296], ["C", 0.6667, 0.1667, 0.2296], ["C", 0.8333, 0.5, 0.2296], ["C", 0.0, 0.8333, 0.2296], ["C", 0.0, 0.3333, 0.2296], ["H", 0.1667, 0.6667, 0.2526], ["H", 0.3333, 0.0, 0.2526], ["H", 0.1667, 0.1667, 0.2526], ["H", 0.3333, 0.5, 0.2526], ["H", 0.5, 0.8333, 0.2526], ["H", 0.5, 0.3333, 0.2526], ["H", 0.6667, 0.6667, 0.2526], ["H", 0.8333, 0.0, 0.2526], ["H", 0.6667, 0.1667, 0.2526], ["H", 0.8333, 0.5, 0.2526], ["H", 0.0, 0.8333, 0.2526], ["H", 0.0, 0.3333, 0.2526], ["O", 0.4843, 0.2917, 0.8508], ["O", 0.2556, 0.0881, 0.9037], ["Sc", 0.2622, 0.5306, 0.8846], ["O", 0.3325, 0.1614, 0.6241], ["Ca", 0.764, 0.8601, 0.8197], ["O", 0.9989, 0.5001, 0.9619], ["Ca", 0.985, 0.8033, 0.6516], ["Sc", 0.3821, 0.6119, 0.8012], ["Sc", 0.8541, 0.6203, 0.8318], ["O", 0.8475, 0.5219, 0.6706], ["Sc", 0.8781, 0.2024, 0.7073], ["Ca", 0.6442, 0.9998, 0.654], ["O", 0.7151, 0.139, 0.8594], ["O", 0.8221, 0.1694, 0.6243], ["O", 0.3967, 0.0883, 0.7184], ["Sc", 0.483, 0.4733, 0.8502], ["Ca", 0.3003, 0.8805, 0.8067], ["O", 0.042, 0.4089, 0.8771], ["O", 0.5167, 0.0818, 0.7844], ["Sc", 0.6005, 0.188, 0.7232], ["O", 0.501, 0.5124, 0.9651], ["Ca", 0.1305, 0.8929, 0.8703], ["O", 0.147, 0.1583, 0.754], ["O", 0.0653, 0.7309, 0.8332], ["O", 0.5097, 0.5049, 0.624], ["O", 0.332, 0.7167, 0.9057], ["Ca", 0.8199, 0.9849, 0.9394], ["O", 0.989, 0.3296, 0.6746], ["O", 0.6603, 0.8338, 0.6246], ["O", 0.3298, 0.5725, 0.8446], ["Ca", 0.5195, 0.9004, 0.8746], ["Sc", 0.3505, 0.8565, 0.9396], ["O", 0.8292, 0.0558, 0.792], ["O", 0.6559, 0.8274, 0.966], ["Sc", 0.8034, 0.3296, 0.8787], ["O", 0.5277, 0.6694, 0.7448], ["O", 0.2333, 0.6663, 0.7892], ["O", 0.8789, 0.7908, 0.735], ["O", 0.168, 0.3358, 0.6238], ["Ca", 0.0699, 0.0044, 0.7171], ["O", 0.9909, 0.487, 0.6229], ["O", 0.6578, 0.3255, 0.9643], ["O", 0.483, 0.4953, 0.8064], ["O", 0.8252, 0.2254, 0.9134], ["O", 0.2229, 0.6237, 0.7233], ["Ca", 0.9904, 0.1495, 0.6481], ["Ca", 0.7126, 0.8352, 0.7126], ["O", 0.9031, 0.0395, 0.6925], ["Ca", 0.1667, 0.5334, 0.6539], ["O", 0.1913, 0.9147, 0.7656], ["Ca", 0.3345, 0.3294, 0.6497], ["Sc", 0.8017, 0.7719, 0.8858], ["Sc", 0.101, 0.5228, 0.7576], ["O", 0.6846, 0.848, 0.9019], ["O", 0.1619, 0.8219, 0.6237], ["Sc", 0.9986, 0.3184, 0.9401], ["Sc", 0.4385, 0.1436, 0.8829], ["O", 0.0331, 0.1719, 0.9172], ["Ca", 0.3235, 0.9879, 0.6513], ["Ca", 0.2575, 0.85, 0.7226], ["O", 0.685, 0.0505, 0.7345], ["Sc", 0.8355, 0.3471, 0.6509], ["O", 0.3415, 0.6927, 0.9643], ["Ca", 0.5086, 0.3693, 0.9347], ["Ca", 0.6117, 0.212, 0.8246], ["O", 0.3406, 0.1812, 0.9641], ["Ca", 0.9302, 0.1402, 0.875], ["Sc", 0.6326, 0.9862, 0.7754], ["O", 0.6674, 0.649, 0.6768], ["O", 0.8261, 0.4254, 0.8374], ["Sc", 0.1684, 0.1323, 0.9388], ["O", 0.508, 0.8004, 0.6848], ["O", 0.374, 0.9832, 0.8534], ["O", 0.9751, 0.3138, 0.7425], ["O", 0.0024, 0.9859, 0.6236], ["O", 0.6221, 0.3729, 0.7397], ["O", 0.8178, 0.7043, 0.797], ["Ca", 0.0803, 0.5123, 0.8289], ["O", 0.8297, 0.173, 0.9654], ["O", 0.4957, 0.9996, 0.6237], ["Sc", 0.3964, 0.6246, 0.7111], ["O", 0.7034, 0.2025, 0.6852], ["O", 0.4128, 0.4792, 0.8954], ["O", 0.0067, 0.9951, 0.9645], ["O", 0.3474, 0.5048, 0.6761], ["Sc", 0.5134, 0.6736, 0.6507], ["Sc", 0.0196, 0.2115, 0.7734], ["O", 0.6955, 0.6343, 0.8546], ["O", 0.1603, 0.3189, 0.9638], ["O", 0.6311, 0.3047, 0.9037], ["O", 0.8315, 0.6662, 0.9649], ["O", 0.1292, 0.3968, 0.7933], ["O", 0.6724, 0.345, 0.6244], ["O", 0.8243, 0.6648, 0.6203], ["O", 0.541, 0.8212, 0.8059], ["O", 0.9276, 0.9296, 0.8597], ["O", 0.9601, 0.5905, 0.7541], ["Ca", 0.8137, 0.5645, 0.7146], ["O", 0.1652, 0.8267, 0.9625], ["Sc", 0.9824, 0.7714, 0.7684], ["Sc", 0.6479, 0.1728, 0.9371], ["Ca", 0.4993, 0.6694, 0.9346], ["O", 0.3503, 0.664, 0.6241], ["O", 0.9529, 0.7289, 0.9033], ["Sc", 0.98, 0.6707, 0.9425], ["Sc", 0.6938, 0.5255, 0.6469], ["Ca", 0.3532, 0.1588, 0.7612], ["Ca", 0.6238, 0.5538, 0.7675], ["O", 0.5071, 0.004, 0.9658], ["O", 0.1448, 0.892, 0.687], ["O", 0.4875, 0.016, 0.9116]]}, "definitions": "The barrier for holes is the channel's valence edge less the insulator's, and that for electrons is the insulator's conduction edge less the channel's. By our own rule, the glass's valence edge passes over one filled level for every 20 anions, which in oxides usually puts it 0.2 to 0.7 eV under the highest, and with nitrogen can put it further. Its conduction edge passes over up to as many empty levels that are spread over fewer than ten atoms.", "run_times": ["r²SCAN and HSE06 on the channel's crystal (8 atoms): 8 s on 16 vCPUs (Intel Xeon).", "melt, quench and vibrations of the glass with PET-MAD, 6 runs (108 atoms): 1,427 to 1,481 s each on 4 vCPUs (Intel Xeon).", "r²SCAN relaxation of the glass in the DFT code, 6 runs (108 atoms): 115 to 456 s each on 16 vCPUs (AMD EPYC).", "levels of the glass in the DFT code, once with HSE06 and twice with dielectric-dependent PBE0, 6 runs (108 atoms): 247 to 586 s each on 16 vCPUs (AMD EPYC, Intel Xeon).", "melt and quench of the insulator on the channel with PET-MAD, 10 runs (279 atoms): 762 to 2,380 s each on 16 vCPUs (AMD EPYC, Intel Xeon).", "r²SCAN relaxation of the stack in the DFT code, 10 runs (375 atoms): 216 to 611 s each on 16 vCPUs (AMD EPYC, Intel Xeon)."]}